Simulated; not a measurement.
{"formula": "Sc4HfAl5", "space_group": "P4/mmm", "property": "Bader charges", "method": {"name": "r²SCAN, with Bader's analysis of the density", "program": "our DFT code", "known_error": "In our tests on over 100 crystals, our DFT code's and VASP's mean charges of an element differed by 0.01 e in the median, and by about 0.3 e at most, in perchlorates, where our DFT code's match a calculation with all the electrons."}, "notes": ["Sites are numbered by element in the order of the structure's list, and are given only where an element's atoms differ by 0.05 e or more.", "A Bader charge is not an oxidation state: in a salt it's usually smaller, and in an alloy it also counts how the atoms share the space.", "Our own script averages the atoms' charges, and gives any maximum of the density on a bond between two like atoms of a non-metal or metalloid to those atoms.", "Electrons between the atoms, as in an electride, count as an atom's unless the density has a maximum there.", "The values leave out spin–orbit coupling."], "caution": "The crystal's structure or ground state is in some doubt; see the notes after the results.", "structure": {"cell": {"a": 3.037, "c": 20.793}, "sites": [["Sc", "2g", 0, 0, 0.1991], ["Sc", "2g", 0, 0, 0.3996], ["Hf", "1a", 0, 0, 0], ["Al", "1d", 0.5, 0.5, 0.5], ["Al", "2h", 0.5, 0.5, 0.0979], ["Al", "2h", 0.5, 0.5, 0.2994]], "relaxed_in": "r²SCAN", "starting_structure": "a calculated one from the Alexandria database"}, "values": {"mean_charges_e": {"Sc": 1.24, "Hf": 0.65, "Al": -1.12}, "charges_of_unlike_sites_e": {"Al1": -1.24, "Al2": -0.95, "Al3": -1.24}, "mean_basin_volumes_Å3": {"Sc": 12.8, "Hf": 18.1, "Al": 24.5}}, "ground_state": {"method": "r²SCAN", "program": "our DFT code", "energy_above_hull_meV_per_atom": 22, "magnetic_order": "antiferromagnetic", "kind_of_order_is_decided_in_this_method": false}, "notes_on_the_results": {"notes": ["The remaining notes are on the crystal's structure and ground state.", "The magnetic order is undecided, since the lowest states are too close to rank with confidence. DFT often gives a metal weak moments that the real one lacks, so this one's may not be real."]}, "run_times": {"this_property": ["Our DFT code, r²SCAN single point with Bader charges (10 atoms, 512 k-points, spin-polarised): 27 s on 16 vCPUs (AMD EPYC)."]}}